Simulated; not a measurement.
{"formula": "Ba5Sr4In4", "space_group": "I4/m", "property": "surface energy and work function", "of": {"face": "(1 1 0)", "termination": "Ba, with In at 1.43 Å beneath it as cut"}, "method": {"name": "r²SCAN on a slab", "program": "dft", "known_error": "In our r²SCAN tests on four faces of Fe and Ni, work functions were 0.25 to 1.0 eV too low, and Fe's mean surface energy matched measurement; other magnets' are untested."}, "notes": ["The slab was started in the crystal's magnetic order, and no other was tried at the face.", "The surface stress is rough: in our test on one face of a metal, it went from 0.8 to 1.9 N/m with the mesh and the thickness.", "The cut breaks 6.9 Ba–Ba (4.47 Å), 6.9 Ba–In (3.61 Å), 6.9 Ba–Sr (3.89 to 4.27 Å) and 3.5 Sr–In (3.59 Å) bonds per nm², for the two new faces together.", "The slab is bare and stoichiometric. A learned potential (PET-OMat) chose its cut and starting positions, from which r²SCAN relaxed it, with its middle held. A reconstruction may have been missed, and no other thickness was tried."], "caution": "The crystal's structure or ground state is in some doubt; see the notes after the results.", "values": {"surface_energy_J_per_m2": 0.56, "work_function_eV": 2.32, "tensile_surface_stress_averaged_over_directions_N_per_m": 0.5, "outer_atoms_move_out_from_slab_middle_A": {"Ba": 0.16}}, "structure": {"cell": {"a": 13.822, "c": 5.928}, "sites": [["Ba", "2a", 0, 0, 0], ["Ba", "8h", 0.1149, 0.3733, 0], ["Sr", "8h", 0.3143, 0.6095, 0], ["In", "8h", 0.1042, 0.7627, 0]], "relaxed_in": "r²SCAN", "starting_structure": "a calculated one, made by putting other elements into a structure from the Materials Project or the Crystallography Open Database and relaxing it with the learned potential PET-OMat", "slab": {"atoms": 26, "thickness_A": 19.5, "surface_cell": {"a": 5.93, "b": 10.21, "gamma": 73.1}}}, "ground_state": {"method": "r²SCAN", "program": "dft", "energy_above_hull_meV_per_atom": 21, "magnetic_order": "ferromagnetic", "kind_of_order_is_decided_in_this_method": false}, "notes_on_the_results": {"notes": ["Another cut of this face gives 0.47 J/m², as the mean of its two sides.", "Another cut of this face gives 0.46 J/m², as the mean of its two sides.", "The remaining notes are on the crystal's structure and ground state.", "The magnetic order is undecided, since a rougher run with opposed spins, which are slight within the atomic spheres, ended near or below parallel spins and wasn't followed up. DFT often gives a metal weak moments that the real one lacks, so this one's may not be real."]}, "run_times": {"this_property": ["The learned potential PET-OMat, first guess at the structure, which DFT may not use (13 atoms): 15 s on 4 vCPUs (Intel Xeon).", "The learned potential PET-OMat, screening and relaxations of candidate slabs, 3 runs (at most 96 atoms): from 47 s (1 face) to 3.2 min (13 faces) on 16 vCPUs (AMD EPYC), summing to 5.2 min.", "r²SCAN relaxation in a fixed cell, 6 runs (spin-polarised, cell with vacuum): from 5.8 min (26 atoms, 28 k-points, 5 steps) to 21 min (26 atoms, 28 k-points, 7 steps) on 16 vCPUs, summing to 84 min.", "r²SCAN single point, 10 runs (spin-polarised): from 2.6 min (13 atoms, 400 k-points) to 27 min (26 atoms, 60 k-points, cell with vacuum) on 16 vCPUs (Intel Xeon), summing to 1.9 h.", "Together these used 54 vCPU-hours.", "These runs were for 6 cuts of its faces together."]}}